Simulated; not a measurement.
{"formula": "Ba2PtAg", "space_group": "Amm2", "property": "optical response and colour of a metal", "method": {"name": "r²SCAN", "program": "dft", "known_error": "In our tests on 21 metals, its reflectance near 633 nm missed the measured one by 4 percentage points in the median, but by 19 to 28 in copper, TiN and AuAl₂, and in an earlier test by 38 in VN."}, "notes": ["The spectrum is that of independent particles, without local fields or spin–orbit coupling. The free electrons' damping isn't calculated, but taken as 0.1 eV. The transitions between bands are smeared by 0.1 eV, and their lifetimes, which would smooth peaks and dips, are left out.", "A reflectance is a flat surface's at normal incidence, and the colour is that of its mirror reflection in daylight. They and ε are means over polarisations. The film is free-standing and has that mean ε, and the sunlight is AM1.5G. The sphere is far smaller than the wavelength, and a value for a range is a mean over photon energy. The dip is the lowest clear local minimum from 390 to 750 nm, and its place is only rough.", "r²SCAN puts the filled d bands of Ag too high, so any transitions from them begin too low, in a true metal by some tenths of an eV.", "The lowest plasmon is taken as the first energy at which ε₁ rises through zero with an ε₂ under 2, or under 5 if that zero is sharp. The strongest peak of energy loss can lie far higher."], "values": {"unscreened_plasma_energy_of_free_electrons_eV": 3.69, "least_unscreened_plasma_energy_over_polarisations_eV": 3.23, "polarisation_of_plasmon_and_onset": "along a", "lowest_plasmon_eV": 5.9, "interband_onset_eV": null, "reflectance_percent": {"450 nm": 40, "550 nm": 38, "633 nm": 44, "650 nm": 45}, "permittivity_at_633_nm": {"ε1": -0.23, "ε2": 11}, "dip_in_reflectance": {"wavelength_nm": 530, "reflectance_percent": 38}, "interband_ε2": {"0.5 eV": 12, "0.75 eV": 7.5, "1 eV": 8.4, "1.25 eV": 9.2, "1.5 eV": 16, "2 eV": 11, "3 eV": 9.1, "5 eV": 3.8}, "plasmonic_quality_−ε1/ε2_at_633_nm": 0.02, "colour_CIELAB": {"L*": 69, "a*": 4, "b*": -1, "C*": 4}, "sunlight_absorbed_by_an_opaque_piece_percent": 55, "daylight_through_a_10_nm_film_percent": 42, "width_of_hyperbolic_range_eV": 0.0, "absorption_of_a_small_sphere_in_water_um2_per_um3": {"400 to 700 nm": 20, "700 to 1350 nm": 8.7}, "mean_interband_ε2_from_800_to_2500_nm": 9.7}, "structure": {"cell": {"a": 4.765, "b": 4.515, "c": 12.037}, "sites": [["Ba", "2a", 0, 0, 0], ["Ba", "2b", 0.5, 0, 0.2756], ["Pt", "2a", 0, 0, 0.7121], ["Ag", "2b", 0.5, 0, 0.5722]], "relaxed_in": "r²SCAN", "starting_structure": "a calculated one, made by putting other elements into a structure from the Materials Project or the Crystallography Open Database and relaxing it with the learned potential PET-OMat"}, "ground_state": {"method": "r²SCAN", "program": "dft", "energy_above_hull_meV_per_atom": 39, "magnetic_order": "none"}, "notes_on_the_results": {"notes": ["The free electrons' plasma energy is 3.69 eV (4.1 along a, 3.7 along b and 3.2 along c). The plasmon is given for light polarised along a, where the crystal conducts best. That polarisation's ε₁ first rises through zero at 1.02 eV, but with an ε₂ of 10 that is too damped to count as a plasmon. The lowest zero that is sharp, or has little loss, is the plasmon at 5.90 eV. By axis, the lowest plasmons are: 5.90 eV (a zero at 1.02 eV is too damped) along a, none under 8 eV (a zero at 1.10 eV is too damped) along b and 7.29 eV (a zero at 0.79 eV is too damped) along c.", "Up to 8 eV, the mean ε₂ of the transitions between bands has a local peak of 18 at 1.6 eV. For light polarised along a, the ε₂ of the transitions between bands is already over 1 at 0.3 eV, the lowest energy that is looked at, so no onset is given. A clear window, in which it stays under 1 just above the plasmon, is looked for only where the plasmon lies under 5 eV.", "At 633 nm, by axis, ε is −3.5 + 15i along a, 1.8 + 7.9i along b and 1.0 + 11i along c. Depending on the polarisation, it reflects 54% along a, 34% along b and 42% along c, a contrast of 20 points.", "Between 0.5 and 5 eV, a small sphere of it in water absorbs with its most prominent peak at 1.00 eV, where its cross-section for each volume is 12 μm² per μm³ and ε is −3.2 + 5.0i for the polarisation that absorbs most. By 5 eV that cross-section has risen further, to 112. The sphere's plasmon needs ε₁ near −3.5 and a small ε₂.", "From 1.66 eV to 3.97 eV, ε₁ is negative for one polarisation and positive for another, and that is the widest of several such stretches. But to count as hyperbolic it has to be larger in size than ε₂ in both, and no such range is 0.05 eV wide. Within that stretch it comes nearest at 2.88 eV, where ε is −3.1 + 8.4i along a, 2.8 + 8.4i along b and 4.3 + 11i along c.", "The remaining notes are on the crystal's structure and ground state.", "Another structure of this formula, one from Alexandria in space group P2_1/m, lies 15 meV per atom below the crystal."]}, "run_times": {"this_property": ["r²SCAN single point with independent-particle optics (4 atoms, 480 k-points, 240-point k-mesh for the optics, 81 bands, k·p interpolation between the k-points): 47 s on 4 vCPUs (AMD EPYC)."]}}